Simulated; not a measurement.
{"formula": "Zr5ZnSb3", "space_group": "P6_3/mcm", "property": "optical response and colour of a metal", "method": {"name": "r²SCAN", "program": "dft", "known_error": "In our tests on 21 metals, its reflectance near 633 nm missed the measured one by 4 percentage points in the median, but by 19 to 28 in copper, TiN and AuAl₂, and in an earlier test by 38 in VN."}, "notes": ["The spectrum is that of independent particles, without local fields or spin–orbit coupling. The free electrons' damping isn't calculated, but taken as 0.1 eV. The transitions between bands are smeared by 0.1 eV, and their lifetimes, which would smooth peaks and dips, are left out.", "A reflectance is a flat surface's at normal incidence, and the colour is that of its mirror reflection in daylight. They and ε are means over polarisations. The film is free-standing and has that mean ε, and the sunlight is AM1.5G. The sphere is far smaller than the wavelength, and a value for a range is a mean over photon energy.", "The lowest plasmon is taken as the first energy at which ε₁ rises through zero with an ε₂ under 2, or under 5 if that zero is sharp. The strongest peak of energy loss can lie far higher. Over 8 eV ε₁ often grazes zero, so the plasmon can be many eV wide, and another zero could have counted. Its energy hasn't been tested against measurement."], "structure": {"cell": {"a": 8.635, "c": 5.847}, "sites": [["Zr", "4d", "1/3", "2/3", 0], ["Zr", "6g", 0.2677, 0, 0.25], ["Zn", "2b", 0, 0, 0], ["Sb", "6g", 0.6148, 0, 0.25]], "relaxed_in": "r²SCAN", "starting_structure": "a calculated one from the Materials Project"}, "values": {"unscreened_plasma_energy_of_free_electrons_eV": 2.57, "least_unscreened_plasma_energy_over_polarisations_eV": 2.41, "polarisation_of_plasmon_and_onset": "along c", "lowest_plasmon_eV": 17.78, "interband_onset_eV": null, "reflectance_percent": {"450 nm": 43, "550 nm": 51, "633 nm": 54, "650 nm": 54}, "permittivity_at_633_nm": {"ε1": 0.89, "ε2": 20}, "interband_ε2": {"0.5 eV": 58, "0.75 eV": 44, "1 eV": 38, "1.25 eV": 31, "1.5 eV": 25, "2 eV": 19, "3 eV": 13, "5 eV": 12}, "colour_CIELAB": {"L*": 76, "a*": 1, "b*": 8, "C*": 8}, "sunlight_absorbed_by_an_opaque_piece_percent": 45, "daylight_through_a_10_nm_film_percent": 26, "width_of_hyperbolic_range_eV": 0.0, "absorption_of_a_small_sphere_in_water_um2_per_um3": {"400 to 700 nm": 16, "700 to 1350 nm": 5.0}, "mean_interband_ε2_from_800_to_2500_nm": 38}, "ground_state": {"method": "r²SCAN", "program": "dft", "energy_above_hull_meV_per_atom": 0, "magnetic_order": "none"}, "notes_on_the_results": {"notes": ["The free electrons' plasma energy is 2.57 eV (2.4 across c and 2.9 along c). The plasmon is given for light polarised along c, where the crystal conducts best. That polarisation's ε₁ first rises through zero at 0.83 eV, but with an ε₂ of 47 that is too damped to count as a plasmon. The lowest zero that is sharp, or has little loss, is the plasmon at 17.78 eV.", "For light polarised along c, the ε₂ of the transitions between bands is already over 1 at 0.3 eV, the lowest energy that is looked at, so no onset is given. A clear window, in which it stays under 1 just above the plasmon, is looked for only where the plasmon lies under 5 eV.", "At 633 nm, by axis, ε is 4.8 + 20i across c and −7.0 + 19i along c. Depending on the polarisation, it reflects 51% across c and 61% along c, a contrast of 10 points.", "The absorption of a small sphere of it in water has no strong, clear peak between 0.5 and 5 eV, but rises to 37 μm² per μm³ by 5 eV. The sphere's plasmon needs ε₁ near −3.5 and a small ε₂.", "From 4.37 eV to 5.54 eV, ε₁ is negative for one polarisation and positive for another, and that is the widest of several such stretches. But to count as hyperbolic it has to be larger in size than ε₂ in both, and no such range is 0.05 eV wide. Within that stretch it comes nearest at 5.13 eV, where ε is 1.8 + 13i across c and −1.6 + 12i along c."]}, "run_times": {"this_property": ["r²SCAN single point with independent-particle optics (18 atoms, 200 k-points, 158 empty bands): 51 min on 4 vCPUs (AMD EPYC)."]}}